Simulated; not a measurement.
{"step": "Hf(NH3)F4* → HfF4* + NH3*", "face": "HfN(100)", "about": "Part of a network of reactions for the thermal atomic layer deposition of HfN on itself. The slab was cut from the crystal at rev-vdW-DF2's lattice (a = 4.529 Å), and is 6.9 Å thick, with its lowest 50% of atoms held and Hf and N outermost. In rev-vdW-DF2 it had the lowest surface energy of 6 endings with the film's own formula, of 6 low-index faces that aren't polar, each in its smallest cell. In rev-vdW-DF2's tests of this slab with Cl, CO and an adatom, a finer k-mesh than the energies' moved an energy of adsorption by up to 0.02 eV (1.1%), a wider cell (where the site was the same) by 0.01 eV (0.6%), and more held layers by 0.07 eV (3.0%), where the percentages are of those energies' mean size. Its low work function can bring the program's warning of density in the vacuum, but 7.5 Å more vacuum moved the energies of NH₃, NH₂ and Br by at most 0.001 eV (0.1% of their binding). Vibrations are taken on a rigid slab, so by the reduced mass the stretch of a bond to one of its N, other than H's, can be a quarter or more too low.", "method": "Plane-wave PAW DFT in our DFT code. rev-vdW-DF2 made the structures and vibrations, from starts that learned potentials proposed, and r²SCAN+rVV10, optB88-vdW and RPBE are single points on those structures. optB88-vdW is close kin to rev-vdW-DF2, so their agreement shows little, and RPBE has no dispersion, so it binds large fragments too weakly. A star marks what is adsorbed. Each fragment is alone in its cell on a clean face, where a film that grows is crowded and rough. Energies are electronic, with no zero-point energy unless they say so. The slab is Hf40N40, with its lowest 40 atoms held, in a cell of 1.03 nm² by 27.5 Å, with a dipole correction. Its k-mesh is 2×2 shifted for structures and 3×3 for energies, which are extrapolated from a Gaussian smearing of 0.2 eV. Each energy had a search for lower electronic states. rev-vdW-DF2's also tested for a magnet, and the other methods have spin only where it found one. Wavenumbers are with the slab held still, so by the reduced mass the stretch of a bond to one of its atoms is too low, by up to about half where that atom is much the lighter. Reactants and products are each at their lowest found, and apart, from runs that aren't among those timed here. For a metal complex that any cycle doses, a whole silane, H2, O2, O3 and N2O, that is only among the forms in which it lands from the gas. Atoms count as bonded within 1.22 times the sum of their covalent radii plus 0.1 Å, and hollows of different stacking aren't told apart.", "search": "The learned potential PET-MAD began 18 scans and 40 guesses with the bonds half made, and refined the lowest, which it also tried at 24 other places. Another learned potential climbed from 32 copies of the lowest tops. DFT tried 3 of the lowest paths, and a lower one may exist. Moves between sites and conformers are taken to be faster than the step. One calculator jumped between all these structures, which is the likely cause of any warning on its trajectory's energy.", "known_errors": ["Against 15 barriers of small molecules on Ru, Rh, Ir and NiAl, derived from measurements (three are those of functionals that match molecular beams, one of them RPBE), the mean absolute error was 0.41 eV (46% of the mean size) in rev-vdW-DF2, 0.50 (55%) in r²SCAN+rVV10, 0.35 (39%) in optB88-vdW and 0.16 (18%) in RPBE. On average rev-vdW-DF2 put the 7 from the gas 0.56 eV (77%) too low, the 5 splittings on the surface 0.29 eV (31%) too low and the 3 recombinations 0.28 eV (22%) too high. In rev-vdW-DF2, 29 differences between them of over 0.2 eV (0.87 on average) were 58% off, and 86% had the right sign. So rev-vdW-DF2 missed our pass mark (0.2 eV and 25%, with differences under 50% off and 85% right in sign). RPBE met it. Trends between faces are barely tested. No measured case had a halogen, a precursor or a large ligand, or was on Mo or a silicide.", "In all 26 whole reactions that were checked against tabulated enthalpies (of metal halides, carbonyls and RuO₄), all four methods put the way from the gaseous precursor to the film too far uphill, by a mean 1.6 to 1.9 eV a molecule (47% to 57% of the mean size). Their spread doesn't show this error, and how it's shared among the steps is unknown.", "A random 162 steps were searched again on PET-MAD alone, about three times as hard and from another seed. In rev-vdW-DF2 its top was over 0.1 eV lower (about 14% of a typical barrier) in 24, and that much higher in 11. Only 10 of the lower ones were converged saddles that lead to the products, and those were at most 0.5 eV lower.", "As a test of the program alone, VASP made r²SCAN+rVV10 single points on the same structures for 1099 steps of smaller fragments without spin. Its barriers differed from our DFT code's by a mean 0.004 eV (0.6% of their mean size), and by at most 0.03."], "outcome": "The top is a saddle that was converged on DFT's forces, with a negative curvature along its mode. DFT relaxations from its two sides gave the structures before and after it. Those could stop at 0.05 eV/Å, so either may be a shelf and no true minimum.", "top_above_the_reactants_eV": {"rev-vdW-DF2": 1.07, "r²SCAN+rVV10": 1.03, "optB88-vdW": 1.02, "RPBE": 0.85, "range": "0.22 eV, 22% of their mean size (0.05 eV without RPBE)"}, "reaction_energy_eV": {"rev-vdW-DF2": 0.13, "r²SCAN+rVV10": 0.06, "optB88-vdW": 0.09, "RPBE": 0.08, "range": "0.07 eV, of values near zero (0.07 eV without RPBE)", "signs": "agree"}, "rates": {"about": "By transition-state theory, at kT/h over the highest in free energy of the top and the two sides, with no tunnelling, diffusion or count of equivalent paths. Where two fragments meet, a constant is per site, and is to be multiplied by both coverages. The adsorbate's atoms vibrate harmonically on a rigid slab, with imaginary modes and those under 50 cm⁻¹ raised to that, which understates the entropy of what is loosely bound.", "°C": [200, 300, 400], "forward": {"rev-vdW-DF2_zero_point_change_to_the_top_eV": -0.05, "rev-vdW-DF2_prefactor_over_the_top_at_300_°C_per_s": "5.4e+12", "log10_rate_constant_per_s": {"rev-vdW-DF2": [1.8, 3.7, 5.1], "r²SCAN+rVV10": [2.3, 4.2, 5.5], "optB88-vdW": [2.3, 4.2, 5.5], "RPBE": [4.1, 5.7, 6.8], "range": [2.3, 2.0, 1.7], "range_without_RPBE": [0.5, 0.5, 0.4]}}, "backward": {"rev-vdW-DF2_zero_point_change_to_the_top_eV": -0.05, "rev-vdW-DF2_prefactor_over_the_top_at_300_°C_per_s": "9.1e+12", "log10_rate_constant_per_s": {"rev-vdW-DF2": [3.3, 5.1, 6.3], "r²SCAN+rVV10": [3.2, 4.9, 6.2], "optB88-vdW": [3.4, 5.2, 6.4], "RPBE": [5.1, 6.6, 7.6], "range": [1.9, 1.7, 1.4], "range_without_RPBE": [0.2, 0.3, 0.2]}}}, "in_rev-vdW-DF2": {"apart": {"Hf(NH3)F4*": "Hf to 4 Hf and 1 N; F to 1 Hf (×4)", "HfF4*": "Hf to 4 Hf and 1 N; F to 1 Hf (×3)", "NH3*": "N to 1 Hf"}, "along_the_path": {"before": {"eV_against_the_top_on_the_structures_mesh": -0.59, "parting_Hf1–N6_Å": 2.35, "bonded": "Hf to 4 Hf and 1 N; F to 1 Hf (×3)"}, "top": {"eV_against_the_top_on_the_structures_mesh": 0.0, "parting_Hf1–N6_Å": 3.41, "bonded": "Hf to 4 Hf and 1 N; F to 1 Hf (×3)"}, "after": {"eV_against_the_top_on_the_structures_mesh": -1.17, "parting_Hf1–N6_Å": 4.64, "bonded": "Hf to 4 Hf and 1 N; F to 1 Hf (×3); N to 1 Hf"}}, "at_the_top": {"bonds_to_the_slab_Å": {"Hf1–N(s)": [2.34], "Hf1–Hf(s)": [3.14, 3.33, 3.35, 3.46], "F3–Hf(s)": [2.13], "F4–Hf(s)": [2.17], "F5–Hf(s)": [2.19]}, "own_bonds_Å": {"Hf1–F2": 1.91, "Hf1–F3": 2.16, "Hf1–F4": 2.07, "Hf1–F5": 2.06, "N6–H7": 1.02, "N6–H8": 1.02, "N6–H9": 1.02}, "bader_charge_e": -0.91, "bader_charges_e": {"Hf1": 2.13, "F2": -0.71, "F3": -0.77, "F4": -0.77, "F5": -0.77, "N6": -1.05, "H7": 0.34, "H8": 0.35, "H9": 0.33}, "work_function_eV": {"clean": 2.87, "with_it": 3.85}, "d_band_centre_of_the_bonded_atoms_when_clean_eV": 1.44, "largest_move_of_a_slab_atom_Å": 0.13, "wavenumbers_cm-1": "134i 42 62 77 90 98 119 123 152 159 180 200 226 313 317 335 346 364 407 433 610 878 1578 1592 3313 3450 3494", "structure_Å": "Hf1 0.00 0.00 2.32; F2 0.05 0.78 4.07; F3 -0.99 -1.91 2.07; F4 -1.96 0.65 2.09; F5 1.66 -1.20 2.11; N6 3.01 1.33 3.21; H7 3.92 1.20 3.67; H8 2.64 2.24 3.46; H9 3.13 1.28 2.20; Hf(s) -2.20 0.84 -0.06; Hf(s) -1.15 -2.26 -0.02; Hf(s) 1.96 -1.25 -0.06; Hf(s) 0.90 1.87 -0.03; N(s) -0.13 -0.23 0.00"}}, "run_times": ["a search for a fragment's poses with the learned potential PET-MAD (89 atoms): 747 s on 16 vCPUs (Intel Xeon).", "a search for a step's saddles with the learned potential PET-MAD (89 atoms): 1,970 s on 16 vCPUs (AMD EPYC).", "rev-vdW-DF2 search for a saddle and its ends in our DFT code, with the learned potential PET-MAD choosing the steps, 2 runs (89 atoms): 1,460 to 3,571 s each on 16 vCPUs (AMD EPYC, Intel Xeon).", "rev-vdW-DF2 relaxation of a slab in our DFT code (80 atoms): 41 s on 16 vCPUs (AMD EPYC).", "rev-vdW-DF2 single point on a slab in our DFT code, with a search for lower electronic states, 3 runs (80 to 89 atoms): 36 to 578 s each on 16 vCPUs (AMD EPYC, Intel Xeon).", "r²SCAN+rVV10 single point on a slab in our DFT code, with a search for lower electronic states, 2 runs (80 to 89 atoms): 328 to 687 s each on 16 vCPUs (Intel Xeon).", "optB88-vdW single point on a slab in our DFT code, with a search for lower electronic states, 2 runs (80 to 89 atoms): 99 to 131 s each on 16 vCPUs (Intel Xeon).", "RPBE single point on a slab in our DFT code, with a search for lower electronic states, 2 runs (80 to 89 atoms): 60 to 116 s each on 16 vCPUs (AMD EPYC, Intel Xeon).", "searches for saddles and their ends with a learned potential, and not DFT (89 atoms): 34 s on one shared H100.", "rev-vdW-DF2 force constants of an adsorbate by finite differences in our DFT code, 2 runs (89 atoms): 582 to 676 s each on 16 vCPUs (AMD EPYC)."]}